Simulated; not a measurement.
{"formula": "Rh2Pt6Zn", "space_group": "C2/m", "property": "Bader charges", "method": {"name": "r²SCAN, with Bader's analysis of the density", "program": "our DFT code", "known_error": "In our tests on over 100 crystals, our DFT code's and VASP's mean charges of an element differed by 0.01 e in the median, and by about 0.3 e at most, in perchlorates, where our DFT code's match a calculation with all the electrons."}, "notes": ["Sites are numbered by element in the order of the structure's list, and are given only where an element's atoms differ by 0.05 e or more.", "A Bader charge is not an oxidation state: in a salt it's usually smaller, and in an alloy it also counts how the atoms share the space.", "Our own script averages the atoms' charges, and gives any maximum of the density on a bond between two like atoms of a non-metal or metalloid to those atoms.", "Electrons between the atoms, as in an electride, count as an atom's unless the density has a maximum there.", "The values leave out spin–orbit coupling.", "The remaining notes are on the crystal's structure and ground state.", "The magnetic orders were compared without spin–orbit coupling, which is strong on Rh, and can change which is lowest.", "r²SCAN can give a metal moments that are too large, or that the real one lacks, and can choose the wrong order."], "structure": {"cell": {"a": 8.717, "b": 3.884, "c": 8.273, "beta": 108.28}, "sites": [["Rh", "4i", 0.3343, 0, 0.7795], ["Pt", "4i", 0.0012, 0, 0.6763], ["Pt", "4i", 0.3322, 0, 0.1069], ["Pt", "4i", 0.3343, 0, 0.4457], ["Zn", "2a", 0, 0, 0]], "relaxed_in": "r²SCAN", "starting_structure": "a calculated one from the Alexandria database"}, "values": {"mean_charges_e": {"Rh": 0.18, "Pt": -0.18, "Zn": 0.72}, "charges_of_unlike_sites_e": {"Pt1": -0.16, "Pt2": -0.29, "Pt3": -0.09}, "mean_basin_volumes_Å3": {"Rh": 13.8, "Pt": 15.9, "Zn": 9.9}}, "ground_state": {"method": "r²SCAN", "program": "our DFT code", "energy_above_hull_meV_per_atom": 37, "magnetic_order": "ferromagnetic"}, "run_times": {"this_property": ["Our DFT code, r²SCAN single point with Bader charges (9 atoms, 784 k-points, spin-polarised): 53 s on 16 vCPUs (AMD EPYC)."]}}